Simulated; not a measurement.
{"formula": "In2AsP", "space_group": "P-4m2", "property": "point defect", "of": {"defect": "interstitial H"}, "method": {"name": "r²SCAN+rVV10 supercell at one k-point, searched from several starting structures in PBEsol, corrected for its size, and set against HSE06's band edges", "program": "VASP 6.6.1, with our DFT code for the band edges and the permittivity, and pydefect 0.10.1 for the correction", "known_error": "Hydrogen's levels were 0.07 eV from measured ones on average in eight semiconductors; formation energies were 0.5 eV off for Schottky and Frenkel pairs, nearly all in halides, and a like calculation of neutral oxygen vacancies was 0.8 eV off."}, "notes": ["Charges from +1 to −1 were calculated, in a supercell of 48 atoms whose images lie 11.2 Å apart. There, at one mean-value k-point, away from Γ, VASP relaxed twelve defect structures with PBEsol, and then, with r²SCAN+rVV10, the best at each charge that the defect held. A relaxation stops, often at its first step in the second functional, once it is predicted to gain under 4 meV more in the first or 8 meV in the second, and that gain is counted. One that runs out of steps may have up to 50 meV left. The size correction (after Kumagai and Oba) uses a static permittivity of 13.9 to 14.0 by axis.", "H₂ is taken as no richer than at 1000 K and 1 bar, and all else is at 0 K.", "Only its likeliest places were calculated, so a lower one may have been missed. Only the nearest neighbours are listed, so longer bonds may be left out."], "caution": "Some of these results are doubtful; see the notes after them.", "structure": {"cell": {"a": 4.231, "c": 5.98}, "sites": [["In", "2g", 0, 0.5, 0.2578], ["As", "1a", 0, 0, 0], ["P", "1c", 0.5, 0.5, 0.5]], "relaxed_in": "r²SCAN+rVV10", "starting_structure": "a calculated one from the Materials Project"}, "values": {"host_band_gap_eV": 0.88, "stable_charges": [1, 0], "transition_levels": [{"charges": "+1/0", "above_valence_band_eV": 0.88, "below_conduction_band_eV": 0.01, "kind": "shallow donor"}], "formation_energy_with_fermi_level_at_valence_band_top_eV": {"+1": 0.92, "0": 1.8, "-1": 2.92}, "formation_energy_with_fermi_level_in_mid_gap_eV": 1.36, "growth_for_these_energies": {"favours_the_defect": "most", "chemical_potentials_from_elements_at_0_K_eV": {"H": -0.71}, "in_equilibrium_with": ["H₂ gas at 1000 K and 1 bar"]}}, "ground_state": {"method": "r²SCAN+rVV10", "program": "our DFT code", "energy_above_hull_meV_per_atom": 5, "magnetic_order": "none"}, "notes_on_the_results": {"notes": ["Aligned by the mean electrostatic potential, HSE06's valence-band top lies 0.18 eV below r²SCAN+rVV10's, and its conduction-band bottom 0.14 eV above r²SCAN+rVV10's, whose gap is 0.56 eV with the supercell's settings. Unless it is said below, a deep level stays put while those edges move, so its depth changes by that edge's shift.", "The level (+1/0) is shallow: no deeper state of its electron was found by a search that began in PBEsol, and a hydrogen-like model with a calculated band mass of 0.069 free-electron masses binds it by under 0.01 eV. No negative state was found to be stable in the gap (though the crossing (+1/−1) lies only 0.11 eV inside the conduction band).", "At a charge of +1, it has 1 P at 1.40 Å.", "At a charge of −1 it or the atoms near it can rearrange, but the best such structure that was found misses being stable by 0.23 eV where it comes nearest: it has 4 In at 2.28 to 2.42 Å.", "Another form of this crystal is 3 meV per atom lower, so this one may be unstable to a distortion that this supercell can't hold.", "The remaining notes are on the crystal's structure and ground state.", "At its size, the gap in r²SCAN+rVV10 is typically 20 to 40% too narrow, by our tests, and can be under half the real one."]}, "run_times": {"this_property": ["Our DFT code, r²SCAN single point, 2 runs (4 atoms): 4 s (96 k-points) and 6 s (392 k-points) on 4 vCPUs (AMD EPYC).", "Our DFT code, r²SCAN single point with band energies, 3 runs (4 atoms): from 6 s (216 k-points, bands at 3 k-points) to 10 s (216 k-points, bands at 123 k-points) on 4 vCPUs (AMD EPYC), summing to 22 s.", "Our DFT code, HSE06 single point (4 atoms, 245 k-points): 21 s on 16 vCPUs (AMD EPYC).", "Our DFT code, r²SCAN DFPT Γ-point phonons, permittivity and Born charges with their ground state (4 atoms, 392 k-points, further k-points of its own for the field's response): 32 s on 16 vCPUs (AMD EPYC).", "pydefect, finite-size charge corrections, 13 runs: 2 s each on 4 vCPUs (AMD EPYC), summing to 26 s.", "Its runs, timed or not, include those on the perfect crystal, and any on an element, but not those behind its hull of competing phases."]}}